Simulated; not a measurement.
{"formula": "CdIn4As4Se", "space_group": "R3m", "property": "point defect", "of": {"defect": "Li on Cd's site"}, "method": {"name": "DD-RSH-CAM supercell at one k-point, with the atoms held where r²SCAN+rVV10 left them after a search in PBEsol, and corrected for its size", "program": "VASP 6.6.1, with our DFT code for the band gap and the permittivities, our DFT code for the step to the valence-band top, and pydefect 0.10.1 for the correction", "known_error": "Four deep acceptors' levels were 0.4 to 1.2 eV deeper than measured. Any check of this hybrid's levels against measurement, here or in the notes, used r²SCAN's step from the supercell's highest filled level to the valence-band top. None was repeated with the hybrid's own step, which is used here. That step is calculated in our DFT code, and is taken to be the same in VASP."}, "notes": ["Those differ slightly, which adds to the error of any difference between the runs, and can by itself fail a check.", "Charges from +1 to −1 were calculated, in a supercell of 70 atoms whose images lie 11.4 Å apart. There, at one mean-value k-point, away from Γ, VASP relaxed eight defect structures with PBEsol, and then, with r²SCAN+rVV10, the best at each charge that the defect held. A relaxation stops, often at its first step in the second functional, once it is predicted to gain under 4 meV more in the first or 8 meV in the second, and that gain is counted. One that runs out of steps may have up to 50 meV left. The size correction (after Kumagai and Oba) uses a static permittivity of 12.9 to 13.0 by axis, from our DFT code's perturbation theory with r²SCAN. That functional gives this crystal a direct gap of only 0.16 eV, so the permittivity is a rough one, from a coarse k-mesh that avoids the points of high symmetry.", "Only the nearest neighbours are listed, so longer bonds may be left out."], "caution": "Some of these results are doubtful; see the notes after them.", "values": {"host_band_gap_eV": 0.53, "stable_charges": [0, -1], "transition_levels": [{"charges": "0/-1", "above_valence_band_eV": null, "below_conduction_band_eV": null}]}, "structure": {"cell": {"a": 4.299, "c": 52.852}, "sites": [["Cd", "3a", 0, 0, 0], ["In", "3a", 0, 0, 0.1983], ["In", "3a", 0, 0, 0.3986], ["In", "3a", 0, 0, 0.5978], ["In", "3a", 0, 0, 0.7984], ["As", "3a", 0, 0, 0.049], ["As", "3a", 0, 0, 0.2484], ["As", "3a", 0, 0, 0.4488], ["As", "3a", 0, 0, 0.8486], ["Se", "3a", 0, 0, 0.6474]], "relaxed_in": "r²SCAN+rVV10", "starting_structure": "a calculated one, made by putting other elements into a structure from the Materials Project or the Crystallography Open Database and relaxing it with the learned potential PET-OMat"}, "ground_state": {"method": "r²SCAN+rVV10", "program": "our DFT code", "energy_above_hull_meV_per_atom": 8, "magnetic_order": "none"}, "notes_on_the_results": {"notes": ["VASP then ran DD-RSH-CAM on three of the defect's structures and on the perfect cell, with the atoms held. Those are the states that were stable in r²SCAN or might become so, and the hybrid hasn't tested any other charge. The valence-band top is the perfect cell's highest level, moved by DD-RSH-CAM's own step from its k-point to the true top, and the gap of 0.5 eV is DD-RSH-CAM's by our DFT code. The step from the perfect cell's highest filled level to the valence-band top is 0.23 eV, by two DD-RSH-CAM runs in our DFT code on r²SCAN+rVV10's structures: the perfect supercell at its one k-point, and the crystal's own cell on a k-mesh. Having only one k-point shifts that level, usually downwards through the exact exchange, and counting the step from it cancels that error. DD-RSH-CAM's share of exact exchange falls from 100% at short range to 8% at long range, which is the inverse of the crystal's electronic permittivity, and is half way between at 0.4 Å.", "A carrier is widely spread in the hybrid. In so small a cell its exchange with itself and the size correction then make its level too deep, so that isn't settled. In our tests such acceptors came out 0.15 to 0.35 eV deeper than measured.", "As the Fermi level rises through the gap, the defect's charge goes from 0 to −1. (0/−1) isn't settled, and came out 0.09 eV above the valence-band top and 0.44 eV below the conduction-band bottom. No positive state was found to be stable in the gap (though the crossing (+1/0) lies only 0.18 eV inside the valence band).", "Counting from the valence-band top, the study from r²SCAN+rVV10's energies, in HSE06's gap of 0.4 eV, has (0/−1) shallow, about 0.041 eV from the valence-band top by a hydrogen-like model.", "At a charge of −1, it has 1 As at 2.54 Å and 3 Se at 2.54 Å, where Cd had 1 As at 2.59 Å and 3 Se at 2.68 Å. At a charge of 0, with one unpaired electron and 68% of the atoms' spin on seven As, it has 3 Se at 2.52 Å and 1 As at 2.57 Å, where Cd had 1 As at 2.59 Å and 3 Se at 2.68 Å.", "At a charge of 0 a carrier has a wide orbital, which in so small a cell gains up to 0.12 eV too much by exchange with itself, so it may be bound that much less.", "The remaining notes are on the crystal's structure and ground state.", "In r²SCAN+rVV10, a gap as narrow as this crystal's is often half the real one, or less."]}, "run_times": {"this_property": ["Our DFT code, r²SCAN DFPT permittivity and Born charges with their ground state (10 atoms, 169 k-points, 800-point k-mesh for the density and further k-points of its own for the field's response): 3.1 min on 16 vCPUs (AMD EPYC).", "Our DFT code, RPA@r²SCAN dielectric matrix at one q-point with its ground state (10 atoms, 4 k-points, 1,176 empty bands, 150 eV screening cutoff): 16 s on 16 vCPUs (AMD EPYC).", "Our DFT code, DD-RSH-CAM single point (10 atoms, 64 k-points): 58 s on 16 vCPUs (AMD EPYC).", "Our DFT code, DD-RSH-CAM's screened stand-in single point with band energies (10 atoms, 64 k-points, bands at 3 k-points): 85 s on 16 vCPUs (AMD EPYC).", "Our DFT code, r²SCAN single point, 2 runs (10 atoms): 9 s (49 k-points) and 22 s (169 k-points) on 4 vCPUs (AMD EPYC).", "Our DFT code, r²SCAN single point with band energies, 3 runs (10 atoms, 100 k-points): from 14 s (bands at 8 k-points) to 24 s (bands at 55 k-points) on 4 vCPUs (AMD EPYC), summing to 55 s.", "Our DFT code, HSE06 single point (10 atoms, 64 k-points): 96 s on 16 vCPUs (Intel Xeon).", "Our DFT code, HSE06 single point with band energies (10 atoms, 64 k-points, bands at 3 k-points): 1.9 min on 16 vCPUs (Intel Xeon 6975P-C).", "Our DFT code, r²SCAN single point with band energies (10 atoms, 100 k-points, bands at 4 k-points): 31 s on 4 vCPUs (Intel Xeon Platinum 8124M).", "Our DFT code, r²SCAN DFPT permittivity and Born charges with their ground state (10 atoms, 25 k-points): 6.9 min on 4 vCPUs (AMD EPYC).", "Our DFT code, r²SCAN DFPT Γ-point phonons with their ground state (10 atoms, 25 k-points): 43 min on 4 vCPUs (Intel Xeon Platinum 8488C).", "pydefect, finite-size charge corrections, 11 runs: 2 to 3 s each on 4 vCPUs, summing to 24 s.", "Our DFT code, DD-RSH-CAM single point of the perfect supercell for the step to the valence-band top (70 atoms, 1 k-point): 27 s on 16 vCPUs (Intel Xeon).", "Our DFT code, DD-RSH-CAM single point with band edges for the step to the valence-band top (10 atoms, 98 k-points): 26 s on 16 vCPUs (Intel Xeon).", "Its runs, timed or not, include those on the perfect crystal, and the semilocal search for the defect's structures."]}}